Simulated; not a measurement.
{"formula": "Ti6Co2Zn", "space_group": "Immm", "property": "relaxed structure and formation energy", "method": {"name": "r²SCAN", "program": "dft", "known_error": "On magnetic metals in our tests, it missed measured formation enthalpies by 0.08 eV per atom and volumes by 2% on average. Its competing phases and elements may have used any of our builds. Put on one zero, their energies agreed within 0.13 meV per atom in nine of ten, but about one magnetic run in fifty ended in another state."}, "notes": ["A learned potential took the relaxation's first steps, and DFT finished it. No distortion of lower symmetry was looked for, except any that an order of spins or orbitals brings, so the crystal may be unstable against one.", "The hull is built from a list of measured and predicted phases of these elements, in the same method. Most of those were relaxed by a learned potential and then loosely by DFT, which in a few left the potential's cell as it was.", "In our tests the cohesive energies of 22 transition metals missed by 0.4 eV per atom on average, and a compound carries its elements' errors in proportion.", "The states at the Fermi level are averaged over about 0.1 eV.", "A label such as Ti1 counts that element's sites, in the structure's order.", "The formation energy is relative to ω-Ti (lower in r²SCAN than its usual form), ferromagnetic fcc Co (lower in r²SCAN than its usual form) and hcp Zn.", "Our list of phases has no other structure of this formula, so none was compared.", "r²SCAN puts the magnetic metals Cr, Fe and Co too low in energy beside many of their compounds, so one that has been made can seem unstable, most of all where that element is among its competing phases. In our tests, the formation energies of CoSb, Co₂P, Zr₂Co, HfCo₂, FeGe, FeSi and Cr₃Si lay about 0.1 to 0.2 eV per atom above measured ones, but those of Pt's alloys with Cr or Fe (CrPt₃, FePt, FePt₃ and Fe₃Pt) lay about as far below."], "caution": "Some of these results are doubtful; see the notes after them.", "values": {"formation_energy_eV_per_atom": -0.132, "energy_above_hull_meV_per_atom": 112, "cohesive_energy_eV_per_atom": 4.47, "band_gap_eV": 0.0, "states_at_fermi_level_per_eV_per_atom": 0.83, "unenhanced_sommerfeld_coefficient_mJ_per_K2_per_mol_of_atoms": 1.96, "density_g_per_cm3": 5.64, "volume_Å3_per_atom": 15.39, "magnetic_order": "antiferromagnetic", "kind_of_order_is_decided_in_this_method": false, "net_moment_μB_per_formula_unit": 0.0, "dimensions_of_bonding": 3, "is_polar": false, "nearest_neighbours_Å": {"Ti–Co": 2.3, "Ti–Zn": 2.64}, "neighbours": {"Ti1": "3 Co (1 at 2.31 and 2 at 2.64 Å), 1 Zn at 2.79 Å and 9 Ti at 2.96 to 3.07 Å", "Ti2": "2 Co at 2.30 and 2.53 Å, 2 Zn at 2.64 and 2.76 Å and 9 Ti at 2.93 to 3.38 Å", "Ti3": "3 Co (2 at 2.60 and 1 at 2.66 Å), 2 Zn at 2.77 and 3.08 Å and 9 Ti at 2.93 to 3.09 Å", "Co1": "8 Ti (2 at 2.30, 4 at 2.64 and 2 at 2.66 Å), 1 Co at 2.46 Å and 1 Zn at 2.78 Å", "Co2": "8 Ti (2 at 2.31, 2 at 2.53 and 4 at 2.60 Å) and 1 Co at 2.38 Å", "Zn1": "8 Ti (4 at 2.64 and 4 at 2.77 Å) and 2 Co at 2.78 Å", "Zn2": "12 Ti (4 at 2.76, 4 at 2.79 and 4 at 3.08 Å) [icosahedron]"}, "lowest_mixture_of_other_formulas": [{"formula": "Ti4CoZn", "space_group": "P4/mmm", "share_of_atoms": 0.667, "formation_energy_eV_per_atom": -0.23, "structure_is_from": "OQMD"}, {"formula": "TiCo", "space_group": "Pm-3m", "share_of_atoms": 0.222, "formation_energy_eV_per_atom": -0.408, "structure_is_from": "the Materials Project"}, {"formula": "Ti", "share_of_atoms": 0.111}], "energy_above_that_mixture_meV_per_atom": 112}, "structure": {"cell": {"a": 8.027, "b": 8.199, "c": 8.418}, "sites": [["Ti", "8l", 0, 0.2153, 0.1809], ["Ti", "8m", 0.2894, 0, 0.2402], ["Ti", "8n", 0.3143, 0.2841, 0], ["Co", "4e", 0.1531, 0, 0], ["Co", "4i", 0, 0, 0.3585], ["Zn", "2b", 0, 0.5, 0.5], ["Zn", "2d", 0.5, 0, 0.5]], "relaxed_in": "r²SCAN", "before_relaxation": {"source": "a calculated one from the Alexandria database", "space_group": "Immm", "cell": {"a": 8.001, "b": 8.145, "c": 8.593}, "sites": [["Ti", "8l", 0, 0.2138, 0.1815], ["Ti", "8m", 0.2912, 0, 0.238], ["Ti", "8n", 0.3133, 0.2874, 0], ["Co", "4e", 0.1552, 0, 0], ["Co", "4i", 0, 0, 0.3601], ["Zn", "2b", 0, 0.5, 0.5], ["Zn", "2d", 0.5, 0, 0.5]]}}, "notes_on_the_results": {"notes": ["The magnetic order is undecided, since the lowest states are too close to rank with confidence. DFT often gives a metal weak moments that the real one lacks, so this one's may not be real."]}, "run_times": {"relaxation_and_ground_state": ["The learned potential PET-OMat, first guess at the structure, which DFT may not use (18 atoms): 6 s on 4 vCPUs (AMD EPYC).", "r²SCAN single point, 2 runs (18 atoms): 22 s (108 k-points, light settings) and 54 s (32 k-points, spin-polarised) on 4 vCPUs (Intel Xeon).", "r²SCAN single point, 71 runs (spin-polarised): from 12 s to 6.6 min (both of those: 18 atoms, 108 k-points, light settings) on 16 vCPUs, summing to 77 min.", "r²SCAN relaxation, 2 runs (spin-polarised): 83 s (18 atoms, 192 k-points, 7 steps) and 3.9 min (36 atoms, 144 k-points, 5 steps) on 16 vCPUs (Intel Xeon).", "r²SCAN single point with band energies (36 atoms, 144 k-points, bands at 110 k-points, spin-polarised): 2.9 min on 16 vCPUs (Intel Xeon).", "Together these used 23 vCPU-hours."]}}